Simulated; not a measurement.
{"formula": "Cu2BeSiTe4", "space_group": "I-42m", "property": "relaxed structure and formation energy", "method": {"name": "r²SCAN+rVV10", "program": "dft", "known_error": "On compounds with a large volume per atom in our tests, it missed measured formation enthalpies by 0.06 eV per atom and volumes by 1.7% on average. Its competing phases and elements may have used one too. Put on one zero, their energies agreed within 0.13 meV per atom in nine of ten, but about one magnetic run in fifty ended in another state."}, "notes": ["A learned potential took the relaxation's first steps, and DFT finished it. No distortion of lower symmetry was looked for, except any that an order of spins or orbitals brings, so the crystal may be unstable against one.", "The values with spin–orbit coupling rest on a further run, with no atom moved. All the others leave it out.", "The hull is built from a list of measured and predicted phases of these elements, in the same method. Most of those were relaxed by a learned potential and then loosely by DFT, which in a few left the potential's cell as it was.", "In our tests the cohesive energies of 22 transition metals missed by 0.4 eV per atom on average, and a compound carries its elements' errors in proportion.", "The formation energy is relative to fcc Cu, hcp Be, diamond Si and trigonal Te.", "Our list of phases has no other structure of this formula, so none was compared.", "Its two gaps alone don't show whether spin–orbit coupling has inverted the bands.", "r²SCAN+rVV10 puts Cu's and Ag's filled d levels too high, so such a compound's gap is typically 0.6 to 1.1 eV too narrow, and can close.", "With spin–orbit coupling a gap in r²SCAN+rVV10 is usually too narrow, unless the bands are inverted, so it needn't be nearer the real one than the gap without."], "caution": "Some of these results are doubtful; see the notes after them.", "values": {"formation_energy_eV_per_atom": -0.166, "energy_above_hull_meV_per_atom": 33, "cohesive_energy_eV_per_atom": 3.54, "band_gap_eV": 0.31, "gap_is_direct": false, "least_direct_gap_eV": 0.54, "density_g_per_cm3": 5.65, "volume_Å3_per_atom": 24.77, "magnetic_order": "none", "formation_energy_with_spin_orbit_eV_per_atom": -0.157, "band_gap_with_spin_orbit_eV": 0.15, "least_direct_gap_with_spin_orbit_eV": 0.36, "dimensions_of_bonding": 3, "is_polar": false, "nearest_neighbours_Å": {"Be–Te": 2.48, "Cu–Te": 2.53, "Si–Te": 2.56}, "neighbours": {"Cu": "4 Te at 2.53 Å [CuTe₄ tetrahedron]", "Be": "4 Te at 2.48 Å [BeTe₄ tetrahedron]", "Si": "4 Te at 2.56 Å [SiTe₄ tetrahedron]", "Te": "1 Be at 2.48 Å, 2 Cu at 2.53 Å and 1 Si at 2.56 Å"}, "lowest_mixture_of_other_formulas": [{"formula": "Cu3SiTe4", "space_group": "I-42m", "share_of_atoms": 0.621, "formation_energy_eV_per_atom": -0.115, "structure_is_from": "Alexandria"}, {"formula": "BeTe", "space_group": "F-43m", "share_of_atoms": 0.25, "formation_energy_eV_per_atom": -0.461, "structure_is_from": "the Materials Project"}, {"formula": "Si2Te3", "space_group": "P1", "share_of_atoms": 0.108, "formation_energy_eV_per_atom": -0.097, "structure_is_from": "our own calculations"}, {"formula": "Cu4Si", "space_group": "P2_13", "share_of_atoms": 0.022, "formation_energy_eV_per_atom": -0.088, "structure_is_from": "our own calculations"}], "energy_above_that_mixture_meV_per_atom": 33}, "structure": {"cell": {"a": 5.786, "c": 11.838}, "sites": [["Cu", "4d", 0, 0.5, 0.25], ["Be", "2a", 0, 0, 0], ["Si", "2b", 0, 0, 0.5], ["Te", "8i", 0.244, 0.244, 0.1245]], "relaxed_in": "r²SCAN+rVV10", "before_relaxation": {"source": "a calculated one, made by putting other elements into a structure from the Materials Project or the Crystallography Open Database and relaxing it with the learned potential PET-OMat", "space_group": "I-42m", "cell": {"a": 5.851, "c": 11.944}, "sites": [["Cu", "4d", 0, 0.5, 0.25], ["Be", "2a", 0, 0, 0], ["Si", "2b", 0, 0, 0.5], ["Te", "8i", 0.2427, 0.2427, 0.1241]]}}, "notes_on_the_results": {"notes": ["With a gap as narrow as this crystal's, r²SCAN+rVV10 can put the wrong valley lowest, as it does in Ge.", "Through its 4 Te, Cu shares corners with 4 Cu (Cu–Te–Cu 108°), 4 Be and 4 Si. Through its 4 Te, Be shares corners with 8 Cu and 4 Si. Through its 4 Te, Si shares corners with 8 Cu and 4 Be.", "No moments survive from a start with parallel spins.", "The band gap is indirect, from Γ to the zone-boundary point k = (0.5, 0.5, 0). The least direct gap lies at Γ. Here k is in the reciprocal axes of the conventional cell."]}, "run_times": {"relaxation_and_ground_state": ["The learned potential PET-MAD, first guess at the structure, which DFT may not use (8 atoms): 12 s on 4 vCPUs (AMD EPYC).", "r²SCAN+rVV10 single point, 4 runs (8 atoms): from 9 s (200 k-points) to 19 s (75 k-points) on 4 vCPUs, summing to 50 s.", "r²SCAN+rVV10 relaxation (8 atoms, 5×5×5 k-mesh, 5 steps): 18 s on 4 vCPUs (Intel Xeon 6975P-C).", "r²SCAN+rVV10 single point with band energies, 2 runs (8 atoms, 147 k-points): 11 s (bands at 7 k-points) and 23 s (bands at 71 k-points) on 4 vCPUs (Intel Xeon 6975P-C).", "r²SCAN+rVV10+SOC single point with band energies, 2 runs (8 atoms, 75 k-points): 7 s (bands at 8 k-points) and 49 s (with a search for the band edges over many further k-points) on 16 vCPUs.", "Together these used 23 vCPU-minutes."]}}